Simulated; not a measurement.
{"formula": "K2Na3TlO4", "space_group": "Pnnm", "property": "electric field gradients and quadrupole couplings", "method": {"name": "r²SCAN", "program": "dft", "known_error": "In our tests on 74 crystals, 83 quadrupole couplings of various elements lay typically 10% from the measured ones, and within 25% four times in five, though small ones can be far off."}, "notes": ["The gradients are for atoms at rest. Vzz is the tensor's principal value of largest size. A coupling is the size of eQVzz/h, for the isotope's tabulated quadrupole moment Q (Stone, IAEA, INDC(NDS)-0833, 2021). A site's number counts its element's sites in the structure's order.", "Spin–orbit coupling is left out, which can move the gradients at and beside Tl. In our tests it moved some heavy elements' by next to nothing, and Bi's in Bi₂Se₃ by over half.", "We haven't compared a gradient at Tl with measurement, so the known error doesn't cover it.", "The remaining notes are on the crystal's structure and ground state.", "A real form can lie above another if it is made at high pressure or temperature. DFT can also misrank two forms, as r²SCAN puts rutile above anatase, and hcp Co above bcc.", "The gap in r²SCAN is typically 20 to 30% too narrow, by our tests."], "caution": "Some of these results are doubtful; see the notes after them.", "structure": {"cell": {"a": 9.221, "b": 9.551, "c": 7.678}, "sites": [["K", "4e", 0, 0, 0.2462], ["K", "4g", 0.2625, 0.2503, 0], ["Na", "4g", 0.2598, 0.9148, 0], ["Na", "8h", 0.0162, 0.3484, 0.2507], ["Tl", "4g", 0.227, 0.6197, 0], ["O", "4g", 0.0477, 0.7775, 0], ["O", "4g", 0.4393, 0.7224, 0], ["O", "8h", 0.1982, 0.5151, 0.2455]], "relaxed_in": "r²SCAN", "starting_structure": "a calculated one from the Materials Project"}, "values": {"sites": {"K1": {"Vzz_1e21_V_per_m2": 1.63, "asymmetry": 0.9, "isotope": "39K", "quadrupole_coupling_size_MHz": 2.38, "highest_NQR_line_MHz": 1.34}, "K2": {"Vzz_1e21_V_per_m2": -1.9, "asymmetry": 0.74, "isotope": "39K", "quadrupole_coupling_size_MHz": 2.77, "highest_NQR_line_MHz": 1.5}, "Na1": {"Vzz_1e21_V_per_m2": 1.54, "asymmetry": 0.8, "Vzz_axis": "towards a neighbouring O", "isotope": "23Na", "quadrupole_coupling_size_MHz": 3.86, "highest_NQR_line_MHz": 2.13}, "Na2": {"Vzz_1e21_V_per_m2": 1.21, "asymmetry": 0.59, "Vzz_axis": "at 79° to its shortest bond (to O)", "isotope": "23Na", "quadrupole_coupling_size_MHz": 3.05, "highest_NQR_line_MHz": 1.61}, "Tl": {"Vzz_1e21_V_per_m2": -13.1, "asymmetry": 0.98}, "O1": {"Vzz_1e21_V_per_m2": 9.12, "asymmetry": 0.05, "isotope": "17O", "quadrupole_coupling_size_MHz": 5.64, "highest_NQR_line_MHz": 1.69}, "O2": {"Vzz_1e21_V_per_m2": 9.76, "asymmetry": 0.12, "isotope": "17O", "quadrupole_coupling_size_MHz": 6.04, "highest_NQR_line_MHz": 1.81}, "O3": {"Vzz_1e21_V_per_m2": 10.1, "asymmetry": 0.22, "isotope": "17O", "quadrupole_coupling_size_MHz": 6.26, "highest_NQR_line_MHz": 1.86}}}, "ground_state": {"method": "r²SCAN", "program": "dft", "energy_above_hull_meV_per_atom": 6, "magnetic_order": "none"}, "notes_on_the_results": {"notes": ["Where the asymmetry is near 1, Vzz's sign and axis say little.", "The remaining notes are on the crystal's structure and ground state.", "The crystal lies 6 meV per atom above another structure of this formula, one from our own calculations in space group P2_1/m."]}, "run_times": {"this_property": ["r²SCAN single point with electric field gradients (40 atoms, 72 k-points): 25 s on 16 vCPUs (AMD EPYC)."]}}